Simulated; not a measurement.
{"material": "amorphous SiO₂/largely crystalline HfO₂ with an oxide layer of 75% P and 25% Al", "family": "dipole layers between amorphous silica and largely crystalline hafnia", "design": {"dopant": "P", "codopant": "Al", "share": 25}, "added_cations_1e14_per_cm2": {"Al": 1.81, "P": 5.44}, "method": "Learned potentials made this structure. NEP89 quenched the two films, and PET-MAD relaxed them, and then, with every mass set to 25 u, melted the middle of the stack at 5000 K, held it at 3200 K for 4.5 ps, cooled it to 1400 K in 9 ps and then to 100 K, and relaxed it. r²SCAN at 500 eV (PAW, Γ point, dipole correction) then relaxed it for up to 12 steps, towards 0.12 eV/Å. Atoms tagged 0 stayed where the potentials put them, and those tagged 2 moved as one body. The undoped stacks' and crystalline oxides' values were calculated beforehand in the DFT code, with the same PAW files. A threshold shift is the vacuum step of a blank, which is the same stack with a layer of HfO₂, less this stack's. In trials with P alone, no chain of bonds joined the silica to the hafnia in 3 of 16 cells. The shift of such a cell is that of two separate faces with the oxide between them, and not of a bonded gate stack.", "check_against_measurements": "This method missed its check: for six elements, differences between mean shifts were 0.32 V off, where 0.25 was allowed and predicting no change gives 0.44. That supports a large change's direction, and not its size. The other quantities are unchecked. Measured with Al alone, in other stacks: +40 mV for each 10¹⁴/cm² (Suarez-Segovia et al., IEEE Electron Device Letters), and +0.12 V for 0.56 nm of its oxide (Zheng et al., IEEE Transactions on Electron Devices, 2022). No measured shift was compared for P.", "limits": "There is no silicon channel, gate metal or fixed charge, and the layer was put at the interface by hand. The potentials have no explicit long-range electrostatics. PET-MAD's energies favour large dipoles more than r²SCAN's do, so it probably exaggerates differences between layers. The slab's free faces can set its gap. The melt's height is fixed by an assumed volume for each oxide, which the added thickness mostly repeats.", "note": "This is one small glass. Its step scatters from glass to glass by 0.6 to 1.2 V, depending on the layer, so only the mean of many is a prediction. A state's shares are as the DFT code divides it among the atoms, and another division would give other shares.", "zero_of_the_shifts": "The blank only adds HfO₂ to HfO₂, which should shift nothing, yet its vacuum step lies 0.26 ± 0.05 V from that of the stack with no layer, for an unknown cause. So the zero of these shifts is unsure by about that much, and those from the blank were mostly more negative than the measured ones.", "threshold_shift_of_all_cells_V": {"mean": -0.291, "standard_error": 0.093, "cells": 126, "mean_from_the_stack_with_no_layer": -0.027}, "r2SCAN": {"vacuum_step_hafnia_less_silica_eV": -1.135, "slab_gap_eV": 4.097, "highest_filled_state_shares": {"Si": 0.0, "O": 0.96, "Hf": 0.03, "P": 0.01, "Al": 0.0}, "lowest_empty_state_shares": {"Si": 0.0, "O": 0.4, "Hf": 0.6, "P": 0.0, "Al": 0.0}, "threshold_shift_V": -1.007, "largest_force_left_eV_per_angstrom": 0.086, "dopants": {"Al": {"effective_coordination_number": 4.81, "oxygen_bond_angstrom": 1.846, "share_of_its_oxygens_on_Si": 0.1, "share_of_its_oxygens_on_Hf": 0.7}, "P": {"effective_coordination_number": 3.91, "oxygen_bond_angstrom": 1.539, "share_of_its_oxygens_on_Si": 0.22, "share_of_its_oxygens_on_Hf": 0.61}}, "Si_O_Si_bridges": 44, "oxygens_on_one_Si": 8, "O_O_bonds": 0}, "structure_from_the_learned_potentials": {"cell_angstrom": [10.5, 10.5, 30.0], "elements": "Si Si O O O Si O Si Si O O Si O O Si O O O O O O Si O O Si Si Si Si O O O Si O O O O Si O Si O O O O O Si O O O Si O O Si O Si O O Si O O O Si O Si O O O O O Si O Si O Hf O Hf O O O O O O O O O Hf Hf Hf Hf O O O O O O O Hf Hf Hf O O O O O Hf Hf O O O O Hf O Hf O O O Hf O Hf Hf O Hf O O Hf O O O O Hf Hf Hf O Hf O O O O O Hf O Hf O O O O O O P O P P Al O O P O O O O O O O O Al P P O O O O", "tags": "11010011101110000100101101000010011000100000001101111100010111110011101111111111112121212122211211222122222122221212212212121221212111212111122211111111111111111111111111", "positions_angstrom": [[9.132, 6.227, 11.936], [5.681, 7.492, 9.6], [6.332, 1.3, 5.286], [5.939, 3.053, 14.111], [5.314, 8.679, 8.494], [4.929, 1.329, 6.14], [4.712, 1.607, 12.154], [7.987, 3.541, 10.634], [1.053, 0.611, 13.27], [9.841, 3.925, 7.013], [6.536, 3.344, 11.407], [8.647, 0.924, 11.941], [0.94, 3.643, 11.7], [1.359, 10.039, 5.533], [8.41, 9.022, 7.48], [3.289, 8.158, 5.713], [5.456, 6.79, 6.509], [8.674, 4.783, 11.393], [3.045, 9.826, 7.726], [9.927, 9.384, 7.051], [4.418, 6.582, 10.102], [8.284, 3.799, 7.475], [2.817, 2.405, 10.382], [7.493, 0.648, 16.397], [10.483, 0.13, 6.178], [10.322, 9.264, 15.334], [7.74, 1.018, 6.06], [6.879, 6.454, 7.204], [4.402, 2.863, 6.22], [0.426, 1.409, 7.048], [0.925, 9.822, 14.251], [3.821, 6.833, 6.492], [3.861, 0.31, 5.45], [9.37, 2.46, 20.735], [8.138, 6.736, 13.089], [8.003, 7.577, 6.875], [0.567, 2.962, 7.439], [3.082, 6.84, 7.97], [1.604, 3.494, 10.228], [7.867, 2.301, 7.047], [8.279, 9.181, 9.072], [9.19, 0.723, 5.307], [6.716, 6.516, 8.823], [3.444, 5.372, 5.866], [4.472, 10.071, 8.499], [1.948, 3.514, 6.865], [8.281, 9.813, 19.409], [4.069, 0.088, 10.043], [2.856, 9.693, 6.095], [0.131, 6.038, 12.505], [8.708, 2.085, 10.797], [3.374, 5.752, 9.149], [6.524, 8.17, 10.799], [8.013, 7.596, 14.442], [8.104, 3.951, 9.067], [0.556, 2.949, 9.058], [3.469, 4.04, 6.815], [10.117, 0.898, 12.6], [7.447, 10.14, 6.842], [8.995, 8.891, 14.467], [6.099, 2.326, 12.625], [2.292, 0.545, 12.199], [0.947, 4.709, 12.947], [1.257, 1.866, 14.324], [3.98, 4.497, 8.32], [5.157, 0.792, 7.674], [2.142, 5.035, 9.922], [8.39, 9.906, 11.489], [3.473, 1.138, 11.18], [7.414, 4.981, 6.779], [8.082, 8.64, 10.568], [9.091, 7.396, 10.81], [5.605, 3.605, 19.353], [8.376, 6.662, 15.684], [7.383, 0.942, 20.58], [6.169, 9.013, 18.371], [9.451, 4.914, 17.301], [6.056, 6.439, 18.792], [2.365, 5.09, 13.531], [2.354, 7.797, 21.056], [6.352, 1.498, 18.82], [9.43, 0.008, 21.353], [2.394, 9.552, 24.705], [5.803, 5.09, 20.9], [2.392, 2.868, 23.18], [5.5, 0.283, 17.366], [5.892, 8.116, 23.185], [7.667, 6.032, 20.393], [4.142, 6.713, 22.699], [3.856, 10.336, 18.64], [9.394, 9.548, 24.71], [7.642, 9.235, 22.893], [2.392, 1.492, 24.652], [9.523, 5.22, 20.635], [2.316, 5.159, 21.034], [4.144, 0.202, 24.277], [0.681, 1.297, 20.653], [0.525, 6.31, 17.215], [2.393, 6.742, 24.655], [0.642, 9.235, 22.89], [0.645, 6.714, 22.698], [0.98, 2.507, 19.114], [0.642, 3.985, 22.887], [5.892, 2.868, 23.18], [7.644, 0.201, 24.278], [2.39, 4.3, 24.706], [7.641, 6.715, 22.699], [3.888, 4.79, 19.147], [4.141, 1.464, 22.696], [7.643, 5.452, 24.278], [0.645, 1.463, 22.694], [9.393, 2.867, 23.179], [9.598, 8.049, 20.867], [5.894, 4.296, 24.709], [5.793, 10.444, 20.993], [4.142, 5.452, 24.281], [7.644, 1.463, 22.695], [7.541, 5.792, 17.26], [0.643, 5.451, 24.278], [9.393, 6.738, 24.653], [9.758, 3.689, 18.949], [4.143, 3.986, 22.892], [2.401, 10.493, 20.791], [9.393, 8.117, 23.184], [2.379, 2.548, 21.12], [4.146, 9.238, 22.888], [9.393, 1.487, 24.648], [0.976, 4.925, 18.94], [2.394, 8.118, 23.183], [4.145, 1.052, 20.546], [0.644, 0.202, 24.276], [0.9, 3.209, 16.408], [2.406, 9.026, 19.414], [8.429, 6.855, 18.736], [5.892, 9.546, 24.714], [4.151, 7.787, 19.339], [9.393, 4.298, 24.707], [3.885, 2.457, 19.142], [4.035, 6.095, 20.674], [5.89, 2.531, 21.044], [0.755, 6.319, 20.536], [5.894, 1.486, 24.647], [7.643, 3.986, 22.89], [5.89, 6.737, 24.655], [6.211, 7.796, 20.717], [4.934, 9.223, 16.023], [9.353, 2.116, 15.31], [5.719, 7.887, 19.225], [1.179, 7.452, 18.826], [5.301, 7.842, 15.438], [9.51, 9.462, 20.214], [3.195, 5.616, 14.979], [9.118, 1.956, 17.831], [5.868, 6.861, 16.439], [0.308, 2.827, 15.131], [0.34, 9.882, 19.491], [10.483, 3.966, 14.113], [7.352, 1.311, 12.858], [7.563, 4.316, 19.064], [6.419, 3.966, 16.52], [6.458, 8.141, 14.408], [9.928, 10.498, 16.406], [0.334, 8.065, 16.229], [2.424, 3.658, 19.567], [5.386, 3.294, 15.584], [8.901, 1.168, 16.56], [4.997, 1.922, 16.183], [4.131, 7.148, 14.725], [2.08, 5.868, 16.27], [4.195, 4.214, 15.42]]}, "structure_after_r2SCAN": {"cell_angstrom": [10.5, 10.5, 30.0], "elements": "Si Si O O O Si O Si Si O O Si O O Si O O O O O O Si O O Si Si Si Si O O O Si O O O O Si O Si O O O O O Si O O O Si O O Si O Si O O Si O O O Si O Si O O O O O Si O Si O Hf O Hf O O O O O O O O O Hf Hf Hf Hf O O O O O O O Hf Hf Hf O O O O O Hf Hf O O O O Hf O Hf O O O Hf O Hf Hf O Hf O O Hf O O O O Hf Hf Hf O Hf O O O O O Hf O Hf O O O O O O P O P P Al O O P O O O O O O O O Al P P O O O O", "tags": "11010011101110000100101101000010011000100000001101111100010111110011101111111111112121212122211211222122222122221212212212121221212111212111122211111111111111111111111111", "positions_angstrom": [[9.284, 6.14, 11.787], [5.688, 7.494, 9.604], [6.332, 1.3, 5.286], [6.109, 3.086, 14.018], [5.314, 8.679, 8.494], [4.929, 1.329, 6.14], [4.774, 1.677, 12.086], [8.085, 3.472, 10.596], [1.142, 0.641, 13.09], [9.841, 3.925, 7.013], [6.646, 3.358, 11.376], [8.698, 0.846, 11.854], [1.003, 3.544, 11.639], [1.359, 10.039, 5.533], [8.41, 9.022, 7.48], [3.289, 8.158, 5.713], [5.456, 6.79, 6.509], [8.89, 4.65, 11.338], [3.045, 9.826, 7.726], [9.927, 9.384, 7.051], [4.425, 6.582, 10.1], [8.284, 3.799, 7.475], [2.925, 2.45, 10.245], [7.626, 0.609, 16.011], [10.483, 0.13, 6.178], [10.485, 9.251, 15.058], [7.74, 1.018, 6.06], [6.879, 6.454, 7.204], [4.402, 2.863, 6.22], [0.426, 1.409, 7.048], [1.098, 9.815, 14.007], [3.821, 6.833, 6.492], [3.861, 0.31, 5.45], [9.62, 2.356, 20.356], [8.29, 6.616, 12.945], [8.003, 7.577, 6.875], [0.567, 2.962, 7.439], [3.082, 6.84, 7.97], [1.657, 3.478, 10.167], [7.867, 2.301, 7.047], [8.279, 9.181, 9.072], [9.19, 0.723, 5.307], [6.716, 6.516, 8.823], [3.444, 5.372, 5.866], [4.472, 10.071, 8.499], [1.948, 3.514, 6.865], [8.547, 9.708, 18.981], [4.142, 0.098, 10.024], [2.856, 9.693, 6.095], [0.303, 6.029, 12.326], [8.719, 1.972, 10.67], [3.381, 5.759, 9.148], [6.561, 8.139, 10.8], [8.198, 7.578, 14.226], [8.104, 3.951, 9.067], [0.556, 2.949, 9.058], [3.469, 4.04, 6.815], [10.176, 0.91, 12.487], [7.447, 10.14, 6.842], [9.174, 8.869, 14.173], [6.192, 2.322, 12.552], [2.359, 0.595, 12.025], [1.1, 4.694, 12.793], [1.364, 1.893, 14.135], [3.98, 4.497, 8.32], [5.157, 0.792, 7.674], [2.133, 5.044, 9.895], [8.49, 9.797, 11.488], [3.561, 1.204, 11.089], [7.414, 4.981, 6.779], [8.125, 8.567, 10.54], [9.134, 7.298, 10.658], [5.841, 3.504, 18.881], [8.622, 6.715, 15.499], [7.635, 0.845, 20.171], [6.423, 8.907, 17.984], [9.588, 4.794, 16.9], [6.292, 6.357, 18.442], [2.58, 5.025, 13.217], [2.601, 7.654, 20.649], [6.523, 1.366, 18.425], [9.678, -0.102, 20.943], [2.657, 9.42, 24.287], [6.022, 4.972, 20.496], [2.655, 2.736, 22.762], [5.66, 0.16, 17.013], [6.154, 7.985, 22.767], [7.908, 5.89, 20.066], [4.405, 6.581, 22.281], [4.078, 10.23, 18.258], [9.657, 9.416, 24.292], [7.905, 9.103, 22.475], [2.654, 1.36, 24.234], [9.772, 5.113, 20.28], [2.555, 5.007, 20.582], [4.407, 0.07, 23.859], [0.94, 1.178, 20.252], [0.609, 6.275, 16.855], [2.656, 6.61, 24.237], [0.906, 9.103, 22.472], [0.908, 6.582, 22.28], [1.224, 2.441, 18.77], [0.905, 3.853, 22.469], [6.155, 2.736, 22.762], [7.906, 0.069, 23.86], [2.653, 4.168, 24.288], [7.904, 6.583, 22.281], [4.12, 4.705, 18.698], [4.404, 1.332, 22.278], [7.906, 5.32, 23.86], [0.908, 1.331, 22.276], [9.656, 2.736, 22.761], [9.873, 7.957, 20.453], [6.157, 4.164, 24.291], [6.059, 10.331, 20.586], [4.405, 5.32, 23.862], [7.907, 1.332, 22.277], [7.73, 5.699, 16.958], [0.906, 5.319, 23.859], [9.656, 6.606, 24.234], [9.992, 3.596, 18.564], [4.406, 3.854, 22.474], [2.658, 10.373, 20.406], [9.656, 7.986, 22.766], [2.656, 2.411, 20.715], [4.409, 9.106, 22.47], [9.656, 1.356, 24.23], [1.151, 4.875, 18.509], [2.657, 7.986, 22.764], [4.41, 0.956, 20.143], [0.906, 0.07, 23.858], [1.006, 3.087, 16.291], [2.644, 8.916, 19.037], [8.68, 6.735, 18.391], [6.155, 9.414, 24.296], [4.422, 7.722, 18.998], [9.656, 4.166, 24.289], [4.115, 2.364, 18.738], [4.273, 5.968, 20.25], [6.158, 2.42, 20.613], [0.992, 6.212, 20.13], [6.157, 1.354, 24.229], [7.906, 3.854, 22.472], [6.153, 6.605, 24.237], [6.5, 7.709, 20.353], [5.054, 9.079, 15.717], [9.459, 2.157, 15.068], [5.984, 7.81, 18.879], [1.406, 7.367, 18.44], [5.467, 7.731, 15.112], [9.764, 9.365, 19.798], [3.348, 5.568, 14.681], [9.216, 1.85, 17.564], [6.041, 6.703, 16.064], [0.434, 2.831, 14.973], [0.594, 9.79, 19.08], [10.676, 4.053, 14.042], [7.4, 1.252, 12.758], [7.817, 4.219, 18.735], [6.382, 3.812, 16.511], [6.644, 8.107, 14.135], [10.068, 10.499, 16.085], [0.517, 8.089, 15.968], [2.678, 3.562, 19.178], [5.418, 3.211, 15.437], [9.016, 1.13, 16.253], [5.021, 1.801, 15.884], [4.313, 7.05, 14.368], [2.122, 5.833, 15.851], [4.256, 4.149, 15.243]]}, "run_times": ["melt and quench of 2 cells with the learned potential PET-MAD, 64 runs (170 atoms): 2,314 to 6,516 s each on 4 vCPUs (AMD EPYC, Intel Xeon).", "r²SCAN relaxation, 128 runs (170 atoms): 113 to 1,440 s each on 16 vCPUs (AMD EPYC, Intel Xeon).", "HSE06 single point, 3 runs (170 atoms): 576 to 967 s each on 16 vCPUs (AMD EPYC, Intel Xeon)."]}